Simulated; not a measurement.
{"formula": "Na2W4O13", "space_group": "C2/m", "property": "Seebeck coefficient against doping and temperature", "of": {"carriers": "electrons"}, "method": {"name": "Boltzmann equation at a constant relaxation time, on r²SCAN's bands with spin–orbit coupling", "program": "The DFT code and BoltzTraP2 26.3.1", "known_error": "In our only tests with gaps over 1 eV in r²SCAN, on three oxides and TiCoSb, whose gaps reach 2.2 eV, it fell short of all 14 measured coefficients, typically by a third. Our checks add no k-points between the lines that a note describes, so a value can occasionally be off by several times what they show, above all where many bands cross near an edge, as in a supercell."}, "notes": ["Each mass is that of one parabolic band with as many electrons and the same conductivity or Seebeck coefficient.", "While one sign of carrier conducts, the coefficient depends on how the relaxation time changes with energy, and not on its length. The second set of values has scattering in proportion to the density of states, which in doped crystals missed measurements by more, nearly always falling short, and sometimes had the wrong sign.", "The highest power factor is sought among the dopings of 10¹⁷ to 10²¹ per cm³ that give the coefficient the carriers' own sign, and leave the Fermi level within 0.5 eV of the gap.", "Doping only moves the Fermi level in the static crystal's bands, which is crude at 10²¹ per cm³. Phonon drag and polarons are left out, and whether the crystal can be so doped or so heated isn't calculated.", "The remaining notes are on the crystal's structure and ground state.", "The gap in r²SCAN is typically 20 to 30% too narrow, by our tests."], "caution": "Some of these results are doubtful; see the notes after them.", "values": {"net_doping_per_cm3": [1e+18, 1e+19, 1e+20, 1e+21], "seebeck_coefficient_microvolt_per_K": {"300 K": [-558, -360, -164, -26], "600 K": [-621, -423, -226, -49], "900 K": [-656, -457, -259, -68]}, "seebeck_coefficient_with_scattering_by_density_of_states_microvolt_per_K": {"300 K": [-547, -349, -152, -54], "600 K": [-612, -414, -218, -80], "900 K": [-660, -462, -267, -100]}, "seebeck_coefficient_by_axis_microvolt_per_K": {"best conducting": {"300 K": [-560, -362, -167, -30], "600 K": [-627, -428, -232, -54], "900 K": [-662, -464, -266, -72]}, "second": {"300 K": [-547, -348, -150, 66], "600 K": [-586, -387, -185, 68], "900 K": [-601, -402, -200, 56]}, "third": {"300 K": [-465, -267, -85, 29], "600 K": [-566, -369, -186, 12], "900 K": [-612, -414, -221, -4]}}, "conductivity_over_relaxation_time_1e18_per_ohm_m_s": {"300 K": [0.036, 0.36, 3.5, 27], "600 K": [0.033, 0.33, 3.3, 27], "900 K": [0.031, 0.31, 3.1, 26]}, "conductivity_over_relaxation_time_by_axis_1e18_per_ohm_m_s": {"best conducting": {"300 K": [0.091, 0.91, 8.9, 77], "600 K": [0.087, 0.86, 8.5, 77], "900 K": [0.083, 0.83, 8.2, 76]}, "second": {"300 K": [0.017, 0.17, 1.6, 3.1], "600 K": [0.013, 0.13, 1.2, 3.0], "900 K": [0.01, 0.1, 0.93, 2.7]}, "third": {"300 K": [4e-05, 0.00038, 0.0022, 0.01], "600 K": [2e-05, 0.0002, 0.0017, 0.0085], "900 K": [1.5e-05, 0.00015, 0.0014, 0.0072]}}, "undoped_seebeck_coefficient_microvolt_per_K": {"900 K": -599}, "undoped_seebeck_coefficient_with_scattering_by_density_of_states_microvolt_per_K": {"900 K": -900}, "undoped_seebeck_coefficient_by_axis_microvolt_per_K": {"best conducting": {"900 K": -568}, "second": {"900 K": -923}, "third": {"900 K": -238}}, "undoped_conductivity_over_relaxation_time_1e18_per_ohm_m_s": {"900 K": 0.00051}, "undoped_conductivity_over_relaxation_time_by_axis_1e18_per_ohm_m_s": {"best conducting": {"900 K": 0.0014}, "second": {"900 K": 0.00014}, "third": {"900 K": 3e-07}}, "undoped_carriers_of_each_sign_per_cm3": {"900 K": 1.3e+16}, "fermi_level_above_the_conduction_band_bottom_eV": {"300 K": [-0.11, -0.05, 0.02, 0.23], "600 K": [-0.27, -0.15, -0.02, 0.24], "900 K": [-0.44, -0.26, -0.07, 0.24]}, "conductivity_mass_in_electron_masses": {"300 K": [0.78, 0.78, 0.8, 1.1], "600 K": [0.85, 0.85, 0.86, 1.1], "900 K": [0.91, 0.91, 0.92, 1.1]}, "seebeck_mass_in_electron_masses": {"300 K": [1.7, 1.6, 1.5, 0.87], "600 K": [1.3, 1.3, 1.3, 0.83], "900 K": [1.2, 1.2, 1.1, 0.78]}, "highest_power_factor_over_relaxation_time_1e10_W_per_m_K2_s": {"300 K": 9.5, "600 K": 18, "900 K": 24}, "doping_at_that_power_factor_per_cm3": {"300 K": 1e+20, "600 K": 2e+20, "900 K": 3e+20}, "seebeck_coefficient_at_that_power_factor_microvolt_per_K": {"300 K": -167, "600 K": -171, "900 K": -178}, "gap_of_these_bands_eV": 1.68}, "structure": {"cell": {"a": 16.527, "b": 3.776, "c": 8.414, "beta": 96.15}, "sites": [["Na", "4i", 0.2877, 0, 0.8072], ["W", "4i", 0.0877, 0, 0.8704], ["W", "4i", 0.0984, 0, 0.4759], ["O", "2a", 0, 0, 0], ["O", "4i", -0.0011, 0, 0.6551], ["O", "4i", 0.1526, 0, 0.6937], ["O", "4i", 0.1722, 0, 0.0132], ["O", "4i", 0.1749, 0, 0.3499], ["O", "4i", 0.4057, 0, 0.5028], ["O", "4i", 0.4234, 0, 0.1442]], "relaxed_in": "r²SCAN", "starting_structure": "a calculated one from the Materials Project"}, "ground_state": {"method": "r²SCAN", "program": "dft", "energy_above_hull_meV_per_atom": 6, "magnetic_order": "none"}, "notes_on_the_results": {"notes": ["The bands have a gap of 1.68 eV, against a gap of 1.69 eV without spin–orbit coupling.", "Within 0.3 eV of their bottom, the conduction bands have minima at Γ (one valley).", "The sums count the calculated bands' states within 1.2 eV of the band edges, with BoltzTraP2's limit on the Fermi function's argument (fd._FD_XMAX) set to 60. For the second set, our script finds the mean squared velocity at each energy in bins of 0.005 meV, on up to eight randomly shifted k-meshes.", "BoltzTraP2 interpolated the bands from 851 k-points that symmetry leaves distinct, and misses further points near the edges by about 1 meV. The crystal's lattice planes lie up to 8.4 Å apart, so each k-point near a band edge was put on a line of 16 across the zone, at right angles to those planes. As a check, the sums were repeated with lines of half as many, and with a Fourier series that is smoother from one line to the next, each time with other random shifts. That changes the given tables of Seebeck coefficients and conductivities by 1% or less, with a coefficient's size taken as at least 86 μV/K and at most 500.", "The undoped values hang on the gap, and the coefficient above all on the assumption that electrons and holes have the same relaxation time. At 900 K they hold only for a perfect crystal, since a real one's defects can outnumber so few carriers. At 300 and 600 K so few carriers cross the gap that they aren't given.", "The values without an axis are for grains of all orientations side by side. In so low a symmetry the axes are the conductivity's principal ones, which are found anew at each doping and temperature. It can conduct under 5% as well along the second and along the third as it does at best, so the coefficient there is of little use.", "The remaining notes are on the crystal's structure and ground state.", "The crystal lies 6 meV per atom above another structure of this formula, one from the Materials Project in space group P-1."]}, "run_times": {"this_property": ["r²SCAN+SOC single point with band energies, 3 runs (19 atoms, 36 k-points): from 26 s (bands at 50 k-points) to 79 s (bands at 231 k-points) on 16 vCPUs (AMD EPYC), summing to 2.4 min.", "r²SCAN+SOC single point with band energies, 2 runs (19 atoms, 36 k-points): 2.0 min (bands at 248 k-points) and 2.2 min (bands at 249 k-points) on 16 vCPUs (Intel Xeon).", "BoltzTraP2, band interpolation and Boltzmann transport, 3 runs (19 atoms, 11 bands): from 29 s (627 irreducible k-points) to 35 s (851 irreducible k-points) on 4 vCPUs (AMD EPYC), summing to 94 s.", "BoltzTraP2, band interpolation and search for valleys (19 atoms, 11 bands, 360 irreducible k-points): 3 s on 4 vCPUs (Intel Xeon).", "Together these used 1.9 vCPU-hours."]}}